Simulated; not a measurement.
{"formula": "C13H12AlCl3N2", "space_group": "P-1", "property": "refractive index and optical absorption", "method": {"name": "r²SCAN+rVV10 by independent particles, moved to HSE06's gap, without excitons, local fields, phonons or spin–orbit coupling", "program": "dft", "known_error": "In our tests on three crystals of molecules or rare-gas atoms the refractive index was 6 to 9% too high, partly because their relaxed cells are denser than the measured ones."}, "notes": ["Local fields, which are strong in a molecule or a molecular ion, would lower the index most along its bonds, and can halve the birefringence.", "The onsets rest on HSE06's gap, which is too narrow in such crystals, and leave out excitons, which lower a real edge and so take back much of that error, or reverse it. In our two tests, that gap lay 0.3 and 0.4 eV above the measured edge of absorption.", "Coordinates of k are in the reciprocal axes of the conventional cell.", "The remaining notes are on the crystal's structure and ground state.", "In a crystal of molecules, the gap in r²SCAN+rVV10 was typically 35 to 45% narrower than by G₀W₀ in our tests."], "values": {"refractive_index_at_long_wavelengths": 1.76, "electronic_permittivity": 3.08, "refractive_index_at_589_nm": 1.8, "refractive_index_at_589_nm_by_polarisation": {"at 17° from c": 1.68, "at 12° from a": 1.76, "at 32° from b": 1.96}, "birefringence_at_long_wavelengths": 0.237, "birefringence_at_589_nm": 0.279, "abbe_number": 21, "onset_of_direct_absorption_at_1_per_μm_eV": 4.01, "onset_above_band_gap_eV": 0.0, "onset_of_direct_absorption_at_10_per_μm_eV": 4.08, "direct_absorption_at_589_nm_per_μm": 0, "efficiency_of_an_ideal_solar_cell_0.5_μm_thick_by_direct_absorption_percent": 0.0}, "structure": {"cell": {"a": 8.44, "b": 9.888, "c": 9.98, "alpha": 100.83, "beta": 114.31, "gamma": 98.54}, "sites": [["N", "2i", 0.0072, 0.4267, 0.1999], ["N", "2i", 0.2369, 0.494, 0.7987], ["H", "2i", 0.0111, 0.7387, 0.0498], ["H", "2i", 0.0673, 0.0208, 0.3912], ["H", "2i", 0.137, 0.2151, 0.7638], ["H", "2i", 0.1366, 0.4541, 0.2175], ["H", "2i", 0.1699, 0.7319, 0.6925], ["H", "2i", 0.1688, 0.9942, 0.1662], ["H", "2i", 0.288, 0.5878, 0.4509], ["H", "2i", 0.3061, 0.5911, 0.876], ["H", "2i", 0.333, 0.9854, 0.8119], ["H", "2i", 0.3341, 0.1173, 0.0489], ["H", "2i", 0.3817, 0.0417, 0.5739], ["H", "2i", 0.4916, 0.8237, 0.6013], ["Al", "2i", 0.387, 0.4113, 0.7333], ["C", "2i", -0.0006, 0.7929, 0.3186], ["C", "2i", 0.0605, 0.67, 0.334], ["C", "2i", 0.063, 0.4705, 0.7577], ["C", "2i", 0.0841, 0.72, 0.8665], ["C", "2i", 0.0815, 0.7937, -0.0017], ["C", "2i", 0.1149, 0.9259, 0.4045], ["C", "2i", 0.1728, 0.789, 0.7977], ["C", "2i", 0.1713, 0.9368, 0.0636], ["C", "2i", 0.2393, 0.6821, 0.4357], ["C", "2i", 0.2631, 0.9316, 0.8645], ["C", "2i", 0.2632, 0.0058, -0.0023], ["C", "2i", 0.2922, 0.9375, 0.5065], ["C", "2i", 0.354, 0.8157, 0.5218], ["Cl", "2i", 0.2577, 0.313, 0.4936], ["Cl", "2i", 0.3971, 0.4055, 0.2043], ["Cl", "2i", 0.4926, 0.2636, 0.8548]], "relaxed_in": "r²SCAN+rVV10", "starting_structure": "a measured one from the Crystallography Open Database"}, "ground_state": {"method": "r²SCAN+rVV10", "program": "dft", "energy_above_hull_meV_per_atom": 166, "magnetic_order": "none"}, "notes_on_the_results": {"notes": ["Every transition is moved up by 0.75 eV, which makes the least direct gap 4.01 eV, as in HSE06. That is also its band gap, to within 0.02 eV.", "The transition across r²SCAN+rVV10's least direct gap, at the zone-boundary point k = (0.5, −0.5, 0), is weak: its Kane energy 2|p|²/m is 0.94 eV, as a mean over polarisations. The first transition at that point whose mean Kane energy is 1 eV or more lies 0.91 eV higher. But absorption is strong just above that gap, so the transition across the least direct gap doesn't describe the edge.", "Some polarisation reaches 1 per μm at 4.01 eV, and each has done so by 4.49 eV. But they don't all reach it at once until 4.74 eV.", "Up to 11 eV, the mean ε₂, smoothed by 0.1 eV, has peaks of 1.7 at 4.2 eV, 2.9 at 5.0 eV, 4.1 at 6.0 eV and 1.3 at 7.3 eV."]}, "run_times": {"this_property": ["HSE06 single point with band energies (62 atoms, 8 k-points, bands at 5 k-points): 48 s on 32 vCPUs (Intel Xeon).", "r²SCAN+rVV10 single point with independent-particle optics (62 atoms, 36 k-points, 262 bands, k·p interpolation between the k-points): 99 s on 16 vCPUs (Intel Xeon).", "r²SCAN+rVV10 single point with independent-particle optics (62 atoms, 36 k-points, 1 k-point for the optics, 91 empty bands): 92 s on 16 vCPUs (Intel Xeon).", "Together these used 77 vCPU-minutes."]}}